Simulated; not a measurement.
{"material": "amorphous SiO₂/largely crystalline HfO₂ with an oxide layer of 75% Gd and 25% V", "family": "dipole layers between amorphous silica and largely crystalline hafnia", "design": {"dopant": "V", "codopant": "Gd", "share": 75}, "added_cations_1e14_per_cm2": {"Gd": 5.44, "V": 1.81}, "method": "Learned potentials made this structure. NEP89 quenched the two films, and PET-MAD relaxed them, and then, with every mass set to 25 u, melted the middle of the stack at 5000 K, held it at 3200 K for 4.5 ps, cooled it to 1400 K in 9 ps and then to 100 K, and relaxed it. r²SCAN in VASP at 420 eV (PAW, Γ point, dipole correction) then relaxed it for up to 12 steps, towards 0.12 eV/Å. Atoms tagged 0 stayed where the potentials put them, and those tagged 2 moved as one body. A threshold shift is the vacuum step of a blank, which is the same stack with a layer of HfO₂, less this stack's. The learned potential is poor for open 4f shells, so it melted Y in place of Gd, and only the DFT relaxation tells the two apart. There Gd is trivalent, with its 4f electrons held in the core, so their levels are left out of the gap. Our DFT code has no PAW file of Eu, Gd or Yb with 4f in the core, so VASP calculated these cells. The undoped ones are our DFT code's.", "check_against_measurements": "This method missed its check: for six elements, differences between mean shifts were 0.32 V off, where 0.25 was allowed and predicting no change gives 0.44. That supports a large change's direction, and not its size. The other quantities are unchecked. Measured with Gd alone, in other stacks: about −0.35 V from a cap of unknown dose, though +0.11 V without the gate's silicon overlayer (Caraveo-Frescas et al., Applied Physics Letters, 2012). No measured shift was compared for V.", "limits": "There is no silicon channel, gate metal or fixed charge, and the layer was put at the interface by hand. The potentials have no explicit long-range electrostatics. PET-MAD's energies favour large dipoles more than r²SCAN's do, so it probably exaggerates differences between layers. The slab's free faces can set its gap. The melt's height is fixed by an assumed volume for each oxide, which the added thickness mostly repeats.", "note": "This is one small glass. Its step scatters from glass to glass by 0.6 to 1.2 V, depending on the layer, so only the mean of many is a prediction. A state's shares are of its weight inside VASP's PAW spheres, and another division would give other shares.", "zero_of_the_shifts": "The blank only adds HfO₂ to HfO₂, which should shift nothing, yet its vacuum step lies 0.26 ± 0.05 V from that of the stack with no layer, for an unknown cause. So the zero of these shifts is unsure by about that much, and those from the blank were mostly more negative than the measured ones.", "threshold_shift_of_all_cells_V": {"mean": -0.349, "standard_error": 0.066, "cells": 128, "mean_from_the_stack_with_no_layer": -0.084}, "r2SCAN": {"vacuum_step_hafnia_less_silica_eV": 0.68, "slab_gap_eV": 2.45, "highest_filled_state_shares": {"O": 0.94, "Si": 0.0, "Hf": 0.05, "Gd": 0.0, "V": 0.0}, "lowest_empty_state_shares": {"O": 0.61, "Si": 0.38, "Hf": 0.0, "Gd": 0.0, "V": 0.01}, "threshold_shift_V": -1.227, "largest_force_left_eV_per_angstrom": 0.198, "dopants": {"Gd": {"effective_coordination_number": 5.05, "oxygen_bond_angstrom": 2.294, "share_of_its_oxygens_on_Si": 0.48, "share_of_its_oxygens_on_Hf": 0.44}, "V": {"effective_coordination_number": 4.0, "oxygen_bond_angstrom": 1.733, "share_of_its_oxygens_on_Si": 0.22, "share_of_its_oxygens_on_Hf": 0.33}}, "Si_O_Si_bridges": 41, "oxygens_on_one_Si": 13, "O_O_bonds": 0}, "structure_from_the_learned_potentials": {"cell_angstrom": [10.5, 10.5, 29.0], "elements": "O O Si Si O O O O O Si O O O Si Si Si O O Si O Si O O Si O Si O Si O O O O O O O Si Si O Si O Si Si Si O O O Si Si O Si O O O O Si O O Si O O O O O O Si O O O O O Si O Hf O O O O Hf Hf Hf O O O O O Hf O Hf O Hf O O O O Hf Hf O O Hf O O O Hf Hf Hf O O O O Hf O O Hf O O Hf Hf O O O O O O O O Hf O Hf O O O O Hf O O O Hf Hf O Hf O O Hf O O Gd O O Gd Gd O Gd O V O O O O Gd O V O O Gd O O", "tags": "0101110001010011111010110011101101100000001000010100000110111011010100112212122211112121211122221212111212221122211211221221111211121221222112121111111111111111111111", "positions_angstrom": [[4.548, 9.423, 6.074], [9.832, 3.45, 9.157], [1.286, 8.733, 8.683], [0.573, 2.427, 9.613], [5.53, 2.498, 15.87], [3.808, 1.704, 10.808], [8.358, 1.677, 8.244], [8.595, 7.397, 7.538], [8.01, 4.345, 7.349], [5.017, 7.186, 12.528], [7.079, 8.586, 5.585], [0.384, 1.296, 10.752], [4.397, 6.359, 8.461], [4.321, 5.8, 6.964], [7.241, 5.201, 13.41], [6.433, 9.275, 13.858], [9.432, 7.316, 12.484], [4.331, 4.928, 15.324], [9.215, 6.111, 11.477], [0.946, 1.65, 8.226], [9.452, 7.114, 8.807], [2.76, 8.645, 7.996], [5.973, 1.558, 9.468], [4.193, 5.599, 9.914], [8.089, 6.135, 5.358], [7.242, 4.876, 6.005], [8.127, 9.165, 13.94], [4.509, 2.372, 9.552], [5.987, 8.52, 12.465], [6.336, 0.711, 5.102], [5.948, 6.183, 13.448], [5.846, 0.275, 13.809], [6.229, 2.314, 7.142], [9.03, 8.972, 18.349], [2.629, 5.77, 10.317], [0.662, 1.818, 6.616], [0.393, 9.435, 6.008], [3.767, 2.085, 8.076], [6.037, 2.273, 5.544], [2.039, 2.406, 6.04], [8.977, 3.139, 7.813], [6.831, 1.205, 8.142], [0.854, 10.37, 11.39], [0.237, 0.528, 5.709], [6.647, 10.227, 7.521], [4.456, 2.57, 5.403], [3.451, 2.866, 6.659], [9.538, 8.765, 13.177], [1.895, 8.942, 5.567], [1.58, 4.821, 11.123], [9.952, 2.892, 6.531], [6.951, 3.549, 5.033], [3.434, 4.455, 6.941], [9.718, 8.455, 5.415], [8.378, 7.651, 5.95], [4.666, 4.032, 9.752], [1.629, 3.468, 10.217], [3.227, 8.516, 6.422], [9.956, 9.791, 12.011], [0.067, 5.45, 10.974], [2.031, 10.266, 12.482], [3.613, 6.975, 6.094], [8.049, 3.971, 16.503], [4.978, 6.459, 11.058], [6.135, 9.835, 6.024], [8.598, 6.768, 10.054], [0.512, 7.299, 8.86], [8.039, 5.155, 11.985], [0.296, 9.447, 7.622], [5.799, 5.492, 6.398], [2.134, 1.379, 15.689], [1.276, 9.411, 10.11], [1.548, 0.113, 22.438], [5.383, 8.867, 21.959], [8.912, 5.365, 18.3], [0.179, 0.116, 23.911], [1.276, 7.095, 20.274], [9.385, 1.862, 23.538], [1.547, 7.113, 22.437], [9.385, 8.861, 23.541], [0.031, 5.007, 15.78], [9.11, 1.827, 18.317], [3.904, 0.017, 20.162], [6.471, 8.905, 18.358], [5.428, 7.116, 23.917], [7.811, 7.218, 18.609], [8.24, 0.112, 23.966], [5.16, 5.401, 19.687], [2.66, 1.863, 22.154], [10.391, 5.372, 19.854], [4.116, 1.053, 17.933], [3.949, 2.962, 13.688], [0.18, 7.116, 23.911], [8.239, 3.613, 23.965], [4.132, 8.861, 23.542], [6.796, 7.113, 22.443], [8.278, 5.679, 14.524], [0.132, 5.368, 21.953], [2.467, 10.458, 18.548], [7.908, 1.863, 22.154], [5.783, 8.638, 15.232], [9.28, 0.133, 20.177], [7.925, 3.469, 18.549], [1.547, 3.613, 22.437], [5.077, 8.818, 19.85], [8.239, 7.112, 23.967], [5.428, 0.115, 23.915], [7.908, 5.364, 22.154], [6.586, 3.837, 20.108], [5.048, 1.673, 19.729], [7.91, 8.862, 22.155], [5.428, 3.615, 23.917], [4.132, 5.362, 23.543], [9.239, 7.122, 20.079], [1.322, 3.722, 20.285], [4.132, 1.862, 23.544], [7.831, 0.169, 18.704], [6.512, 7.09, 20.297], [0.133, 8.867, 21.954], [5.382, 5.368, 21.959], [3.951, 7.066, 20.002], [0.179, 3.614, 23.909], [2.987, 3.614, 23.965], [6.557, 1.824, 18.368], [1.537, 1.852, 18.63], [10.464, 1.847, 19.879], [8.584, 7.162, 16.581], [6.797, 0.112, 22.443], [6.481, 0.11, 20.305], [2.535, 2.82, 16.503], [1.393, 0.176, 16.528], [2.988, 0.112, 23.965], [2.48, 7.116, 18.484], [0.132, 1.868, 21.952], [2.661, 8.863, 22.151], [1.278, 10.496, 20.289], [9.384, 5.363, 23.539], [6.796, 3.613, 22.443], [5.381, 1.868, 21.959], [2.449, 3.699, 18.449], [1.168, 8.757, 18.303], [2.986, 7.112, 23.964], [10.405, 8.853, 19.902], [2.66, 5.363, 22.152], [1.857, 4.683, 12.666], [2.377, 8.792, 14.645], [7.744, 0.03, 16.607], [2.781, 7.37, 16.251], [9.383, 9.247, 16.217], [4.898, 6.795, 16.315], [3.774, 8.794, 18.19], [5.531, 0.353, 16.302], [9.314, 3.599, 20.06], [8.96, 5.379, 16.168], [4.05, 3.478, 19.666], [6.658, 3.737, 13.73], [3.668, 7.592, 13.298], [0.132, 8.728, 14.376], [3.875, 0.976, 12.804], [3.401, 0.408, 15.083], [5.167, 3.568, 14.69], [1.219, 5.361, 18.294], [1.407, 2.056, 14.42], [1.975, 4.149, 14.695], [3.734, 5.442, 18.069], [6.241, 5.958, 18.003]]}, "structure_after_r2SCAN": {"cell_angstrom": [10.5, 10.5, 29.0], "elements": "O O Si Si O O O O O Si O O O Si Si Si O O Si O Si O O Si O Si O Si O O O O O O O Si Si O Si O Si Si Si O O O Si Si O Si O O O O Si O O Si O O O O O O Si O O O O O Si O Hf O O O O Hf Hf Hf O O O O O Hf O Hf O Hf O O O O Hf Hf O O Hf O O O Hf Hf Hf O O O O Hf O O Hf O O Hf Hf O O O O O O O O Hf O Hf O O O O Hf O O O Hf Hf O Hf O O Hf O O Gd O O Gd Gd O Gd O V O O O O Gd O V O O Gd O O", "tags": "0101110001010011111010110011101101100000001000010100000110111011010100112212122211112121211122221212111212221122211211221221111211121221222112121111111111111111111111", "positions_angstrom": [[4.548, 9.423, 6.074], [9.838, 3.429, 9.158], [1.286, 8.733, 8.683], [0.563, 2.388, 9.635], [5.617, 2.3, 15.832], [3.812, 1.643, 10.782], [8.358, 1.677, 8.244], [8.595, 7.397, 7.538], [8.01, 4.345, 7.349], [5.154, 7.06, 12.464], [7.079, 8.586, 5.585], [0.324, 1.245, 10.752], [4.397, 6.359, 8.461], [4.321, 5.8, 6.964], [7.262, 4.914, 13.285], [6.57, 9.076, 13.82], [9.308, 7.167, 12.351], [4.436, 4.729, 15.213], [9.212, 5.904, 11.402], [0.946, 1.65, 8.226], [9.461, 7.048, 8.786], [2.76, 8.645, 7.996], [5.978, 1.546, 9.461], [4.227, 5.556, 9.895], [8.089, 6.135, 5.358], [7.242, 4.876, 6.005], [8.243, 8.954, 13.938], [4.507, 2.344, 9.554], [6.154, 8.366, 12.394], [6.336, 0.711, 5.102], [6.049, 5.99, 13.326], [6.027, 0.091, 13.781], [6.229, 2.314, 7.142], [9.068, 8.49, 18.305], [2.674, 5.696, 10.326], [0.662, 1.818, 6.616], [0.393, 9.435, 6.008], [3.767, 2.085, 8.076], [6.037, 2.273, 5.544], [2.039, 2.406, 6.04], [8.977, 3.139, 7.813], [6.831, 1.205, 8.142], [0.851, 10.329, 11.396], [0.237, 0.528, 5.709], [6.647, 10.227, 7.521], [4.456, 2.57, 5.403], [3.451, 2.866, 6.659], [9.599, 8.556, 13.101], [1.895, 8.942, 5.567], [1.642, 4.739, 11.144], [9.952, 2.892, 6.531], [6.951, 3.549, 5.033], [3.434, 4.455, 6.941], [9.718, 8.455, 5.415], [8.378, 7.651, 5.95], [4.694, 3.993, 9.71], [1.657, 3.393, 10.219], [3.227, 8.516, 6.422], [9.983, 9.655, 11.987], [0.138, 5.367, 10.974], [2.052, 10.2, 12.436], [3.613, 6.975, 6.094], [8.127, 3.504, 16.41], [5.081, 6.389, 10.977], [6.135, 9.835, 6.024], [8.605, 6.501, 9.952], [0.512, 7.299, 8.86], [8.09, 4.874, 11.874], [0.296, 9.447, 7.622], [5.799, 5.492, 6.398], [2.209, 1.064, 15.608], [1.293, 9.425, 10.086], [1.624, -0.355, 22.298], [5.459, 8.4, 21.819], [8.975, 4.917, 18.192], [0.255, -0.351, 23.771], [1.357, 6.646, 20.135], [9.461, 1.395, 23.398], [1.623, 6.646, 22.297], [9.461, 8.394, 23.401], [0.076, 4.691, 15.704], [9.168, 1.36, 18.227], [3.979, -0.448, 20.036], [6.516, 8.387, 18.226], [5.504, 6.648, 23.777], [7.88, 6.744, 18.554], [8.316, -0.355, 23.826], [5.223, 4.929, 19.588], [2.736, 1.395, 22.014], [10.463, 4.908, 19.736], [4.169, 0.642, 17.853], [3.918, 2.658, 13.682], [0.256, 6.648, 23.772], [8.315, 3.146, 23.825], [4.208, 8.394, 23.402], [6.872, 6.646, 22.303], [8.305, 5.27, 14.433], [0.208, 4.901, 21.814], [2.547, 10.013, 18.446], [7.984, 1.396, 22.015], [5.854, 8.399, 15.13], [9.371, -0.324, 20.068], [7.995, 3.008, 18.44], [1.623, 3.146, 22.297], [5.147, 8.355, 19.734], [8.315, 6.645, 23.828], [5.504, -0.353, 23.776], [7.984, 4.896, 22.014], [6.664, 3.362, 19.984], [5.128, 1.212, 19.636], [7.986, 8.395, 22.015], [5.504, 3.147, 23.777], [4.208, 4.895, 23.403], [9.333, 6.646, 19.983], [1.395, 3.257, 20.164], [4.209, 1.394, 23.404], [7.919, -0.294, 18.626], [6.585, 6.629, 20.191], [0.209, 8.4, 21.814], [5.458, 4.9, 21.82], [4.033, 6.619, 19.868], [0.255, 3.147, 23.77], [3.063, 3.146, 23.825], [6.622, 1.349, 18.248], [1.608, 1.391, 18.52], [10.537, 1.391, 19.758], [8.576, 6.737, 16.502], [6.873, -0.356, 22.304], [6.548, -0.368, 20.172], [2.658, 2.457, 16.457], [1.54, -0.236, 16.393], [3.064, -0.355, 23.826], [2.537, 6.645, 18.374], [0.208, 1.4, 21.812], [2.737, 8.396, 22.011], [1.358, 10.022, 20.156], [9.46, 4.895, 23.399], [6.872, 3.146, 22.303], [5.457, 1.401, 21.819], [2.539, 3.253, 18.383], [1.219, 8.314, 18.155], [3.063, 6.645, 23.824], [10.488, 8.388, 19.788], [2.736, 4.896, 22.013], [1.934, 4.57, 12.676], [2.459, 8.506, 14.65], [7.865, -0.404, 16.558], [2.836, 6.935, 16.153], [9.514, 8.81, 16.172], [5.042, 6.594, 16.349], [3.847, 8.328, 18.06], [5.666, 0.138, 16.236], [9.399, 3.144, 19.919], [8.975, 4.971, 16.093], [4.141, 3.01, 19.575], [6.585, 3.468, 13.502], [3.793, 7.513, 13.171], [0.234, 8.372, 14.236], [4.028, 0.686, 12.726], [3.497, 0.164, 14.965], [5.19, 3.32, 14.606], [1.285, 4.897, 18.18], [1.367, 1.802, 14.451], [2.011, 3.902, 14.712], [3.789, 4.982, 18.006], [6.32, 5.474, 17.932]]}, "run_times": ["melt and quench of 2 cells with the learned potential PET-MAD, 64 runs (166 atoms): 2,123 to 7,068 s each on 4 vCPUs (AMD EPYC, Intel Xeon).", "r²SCAN relaxation in VASP, 128 runs (166 atoms): 1,186 to 7,533 s each on 16 vCPUs (AMD EPYC, Intel Xeon).", "HSE06 single point in VASP, 4 runs (166 atoms): 1,596 to 2,105 s each on 16 vCPUs (AMD EPYC)."]}